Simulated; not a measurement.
{"formula": "LaCo3Cr4O12", "space_group": "Im-3", "property": "refractive index and optical absorption", "method": {"name": "r²SCAN+U by independent particles, moved to HSE06's gap, without excitons, local fields, phonons or spin–orbit coupling", "program": "dft", "known_error": "We have no test on magnets, and in our tests on 54 other crystals with direct gaps over 1.2 eV, it missed the refractive index measured below the gap by 3% on average."}, "notes": ["The onsets share the error of HSE06's gap. In our tests on 44 magnetic insulators of 3d metals, HSE06 missed the measured gap, mostly an edge of absorption, by 0.7 eV on average, and was usually too wide.", "The remaining notes are on the crystal's structure and ground state.", "In our tests on oxides, the gap in r²SCAN with a U missed measured ones by 0.5 eV on average, and was about as often too wide as too narrow.", "r²SCAN+U can choose the wrong magnetic order, or give one to a crystal that really has none."], "caution": "Some of these results are doubtful; see the notes after them.", "values": {"refractive_index_at_long_wavelengths": 2.56, "electronic_permittivity": 6.57, "refractive_index_at_589_nm": 2.96, "abbe_number": null, "onset_of_direct_absorption_at_1_per_μm_eV": 2.31, "onset_above_band_gap_eV": 0.02, "onset_of_direct_absorption_at_10_per_μm_eV": 2.44, "direct_absorption_at_589_nm_per_μm": 0, "efficiency_of_an_ideal_solar_cell_0.5_μm_thick_by_direct_absorption_percent": 16.0}, "structure": {"cell": {"a": 7.349}, "sites": [["La", "2a", 0, 0, 0], ["Co", "6b", 0, 0.5, 0.5], ["Cr", "8c", 0.25, 0.25, 0.25], ["O", "24g", 0, 0.1746, 0.312]], "relaxed_in": "r²SCAN+U (U = 2.3 eV on Co and 1 eV on Cr)", "starting_structure": "a calculated one from the Alexandria database"}, "ground_state": {"method": "r²SCAN+U", "program": "dft", "energy_above_hull_meV_per_atom": 62, "magnetic_order": "antiferromagnetic"}, "notes_on_the_results": {"notes": ["Every transition is moved up by 1.24 eV, which makes the least direct gap 2.31 eV, as in HSE06. The band gap in HSE06 is 2.29 eV, and without phonons nothing is absorbed between the two.", "The transition across r²SCAN+U's least direct gap is weak: its Kane energy 2|p|²/m is 0.08 eV, as a mean over polarisations. Several states lie at each end, and the Kane energy is summed over those at one end. The first transition at that point whose mean Kane energy is 1 eV or more lies 3.07 eV higher.", "Up to 9 eV, the mean ε₂, smoothed, has peaks of 7.2 at 2.8 eV, 4.4 at 4.4 eV, 6.8 at 6.0 eV and 6.1 at 7.3 eV.", "The index rises by 0.5614 from 656 to 486 nm, for an Abbe number of 3.5, which doesn't count, since the crystal absorbs at or near those wavelengths.", "Sunlight (AM1.5G) offers 9.2 mA/cm² above the band gap of 2.29 eV, of which a film 500 nm thick on a mirror, with no reflection at its front, absorbs 8.8. With only the radiative loss of a perfect absorber with that gap, a film's efficiency would be 16.0%. That is as uncertain as the absorption near the edge.", "The shift exceeds the gap that it corrects, so the strength of the absorption near the edge is uncertain. Where that absorption is strong, the index is uncertain too, even at long wavelengths. In a magnet one shift for all transitions is crude, and those within an ion's own shell, which colour many such crystals, are missing. r²SCAN+U misplaces the f levels of La, so the transitions from or to them are unreliable."]}, "run_times": {"this_property": ["HSE06 single point with band energies (40 atoms, 3×3×3 k-mesh, bands at 3 k-points, spin-polarised): 88 s on 32 vCPUs (AMD EPYC).", "r²SCAN+U single point with independent-particle optics, 2 runs (40 atoms, 108 k-points, spin-polarised): 59 s (1 k-point for the optics, 142 empty bands) and 29 min (191 empty bands) on 16 vCPUs (AMD EPYC).", "Together these used 8.8 vCPU-hours."]}}